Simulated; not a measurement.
{"formula": "Sr2Sn(OH)8", "space_group": "P2_1/c", "property": "lattice thermal conductivity", "of": {"temperature_K": 300}, "method": {"name": "the phonons' Boltzmann equation with three-phonon, four-phonon and isotope scattering, and wave-like tunnelling between branches, on forces from r²SCAN", "program": "The DFT code, phono3py 4.13 and FourPhonon 1.3, with our own scripts for the force constants", "known_error": "In our tests near 300 K, some in PBEsol, crystals that were too anharmonic for this method or had imaginary modes came out at 0.3 to 4 times the measured value."}, "notes": ["An element's sites are numbered in the order in which the structure lists them.", "Wavevectors q are in the reciprocal axes of the conventional cell.", "The values leave out spin–orbit coupling.", "The remaining notes are on the crystal's structure and ground state.", "The gap in r²SCAN is typically 20 to 30% too narrow, by our tests."], "caution": "Some of these results are doubtful; see the notes after them.", "values": {"conductivity_W_per_m_K": null}, "structure": {"cell": {"a": 5.998, "b": 11.065, "c": 6.102, "beta": 112.88}, "sites": [["Sr", "4e", 0.2738, 0.1294, 0.6044], ["Sn", "2a", 0, 0, 0], ["O", "4e", 0.0159, 0.1723, 0.8702], ["O", "4e", 0.1175, 0.5605, 0.2442], ["O", "4e", 0.3524, 0.0268, 0.2402], ["O", "4e", 0.4435, 0.7267, 0.4706], ["H", "4e", 0.144, 0.6997, 0.7365], ["H", "4e", 0.2397, 0.6241, 0.3257], ["H", "4e", 0.3624, 0.7416, 0.0673], ["H", "4e", 0.4231, 0.0858, 0.1686]], "relaxed_in": "r²SCAN", "starting_structure": "a measured one from the Crystallography Open Database"}, "ground_state": {"method": "r²SCAN", "program": "dft", "energy_above_hull_meV_per_atom": 0, "magnetic_order": "none"}, "notes_on_the_results": {"notes": ["The conductivity isn't settled, since the calculation gives its phonons a mean width of 22.6% of their frequencies, counting none as over 100%, which is too wide for the method, whose limit is 8%. That width may be the method's error, since the crystal has stiff bonds, with phonons up to 3763 cm⁻¹, and where such bonds swing, as in a molecular ion, this method can overstate four-phonon scattering. Without four-phonon scattering, whose calculated rates are unsure once they are so high, the mean width would be 3.7%. The fitted force constants give no imaginary phonon.", "The solution itself came to 1.90 W/(m K), as a mean over directions. That and the figures below may be far off, and count as no values. In our tests, crystals that were too anharmonic mostly came out at 0.4 to 0.9 times their measured conductivities, but CuI at 4 times. The force constants were fitted to the forces in 70 randomly displaced supercells, with Born charges found by perturbation theory with r²SCAN.", "By direction, the solution came to 1.99 W/(m K) along a, 1.74 along b and 2.18 along c, and its principal values are 1.66, 1.74 and 2.28. The lowest lies 24° from the normal to b and c.", "The heat capacity is 2.49 MJ/(m³ K). In displacements as large as classical thermal motion's, the cubic forces are 19% of the harmonic ones. The strongest bonds set that figure, which says little of a loosely held atom. Over all the modes, most of which carry little heat, the phonons' widths are on average 22.6% of their frequencies, and would be 3.7% without four-phonon scattering. Four-phonon collisions make 34% of the scattering of those that carry the heat.", "Half of the heat is carried by phonons below 50 cm⁻¹, and nine tenths below 93, in a spectrum that reaches 3763 and whose widest gap runs from 1243 to 3024. Half is carried by free paths of over 13 nm, in modes that hold 0.54% of the heat capacity. Half is carried by phonons that are faster than 2.7 km/s, and half by those that live longer than 3.9 ps. These medians follow whichever modes still carry the heat, so more scattering can raise them.", "By frequency, 31% of the heat is carried below 40 cm⁻¹, and from there, in steps of 20 cm⁻¹, the shares are 31, 23, 6, 2 and 2%, with 5% above 140. By branch, counted from the lowest at each wavevector, the first 6 carry 27, 27, 20, 5, 10 and 1%, and the other 108 together 10%.", "These are the 8 modes with the largest shares of the heat on this mesh of 147 wavevectors, each with its number of equivalent wavevectors, its frequency, speed and lifetime, and their joint share: branch 3 at q = (1/7, 0, 0), ×2, 43 cm⁻¹, 4.7 km/s, 9.3 ps, 4.8%; branch 3 at q = (0, 1/3, 0), ×2, 50 cm⁻¹, 4.5 km/s, 6.1 ps, 4.1%; branch 3 at q = (0, 0, 1/7), ×2, 44 cm⁻¹, 5.0 km/s, 5.2 ps, 3.0%; branch 5 at q = (0, 1/3, 1/7), ×4, 67 cm⁻¹, 4.5 km/s, 3.0 ps, 2.9%; branch 2 at q = (0, 1/3, 1/7), ×4, 37 cm⁻¹, 2.7 km/s, 8.0 ps, 2.7%; branch 1 at q = (1/7, 0, −1/7), ×2, 27 cm⁻¹, 2.8 km/s, 14 ps, 2.7%; branch 2 at q = (0, 1/3, 0), ×2, 31 cm⁻¹, 3.0 km/s, 9.1 ps, 2.7%; branch 5 at q = (1/7, 1/3, 0), ×4, 64 cm⁻¹, 4.1 km/s, 3.3 ps, 2.7%. The modes nearest Γ also stand for the longer waves that the mesh misses, so their shares, and those of the lowest frequencies, depend on the mesh. The four-phonon rates are sampled at random, so the lifetime and share of a mode that is scattered mostly that way can be far off.", "It would be 37% higher without four-phonon scattering, the same with one isotope of each element, and the same by relaxation times. Tunnelling between modes gives 45% of it, or 0.85 W/(m K), which is left out of the shares of the heat above. Our own correction for the longest sound waves, which phono3py's mesh samples poorly, gives 12% of the conductivity. In grains of 100 nm, whose walls scatter every phonon, it is 1.73 W/(m K), or 91% as much. That includes 0.85 W/(m K) of tunnelling, which was calculated again with the walls' scattering added to the modes' widths. Of the heat in those grains, tunnelling aside, half is carried below 51 cm⁻¹ and nine tenths below 106, and the lowest three branches carry 70%. With tunnelling, the conductivity within such a grain is 1.82 W/(m K) along a, 1.58 along b and 2.01 along c. Tunnelling isn't calculated again for the mean values without four-phonon scattering and with one isotope of each element, but is held at 0.85 W/(m K).", "By the fitted force constants, the lowest optical mode at Γ is 67 cm⁻¹, moving the atoms mostly along a, with 45% of its kinetic energy on Sn, 28% on O (11% on O3 and 10% on O2) and 25% on Sr; and the lowest mode of the waves that double the cell, at q = (0, 1/2, 0), is 42 cm⁻¹, moving the atoms mostly along a, with 38% of its kinetic energy on Sr, 31% on Sn and 29% on O. A mode can be low because its atoms are heavy, so these shares needn't show which atom is held most loosely.", "At 300 K its phonons are strongly damped. Heat then also shifts their frequencies, which is left out, and can change the value by a third or more. The widths and the four-phonon share may be too high, and the conductivity too low, since the crystal has stiff bonds, with phonons up to 3763 cm⁻¹, and where such bonds swing, as in a molecular ion, this method can overstate four-phonon scattering. Hydrogen's zero-point motion is large, and its effect on the force constants is left out. In our test, r²SCAN gave LiH 1.5 times its measured conductivity, and NaH 3 times a pressed pellet's.", "A separate calculation of its harmonic spectrum, by frozen waves, found no imaginary mode at its own wavevectors.", "The remaining notes are on the crystal's structure and ground state.", "Learned potentials relaxed some other structures of this formula and put them higher, and DFT didn't calculate them, so one may still be lower."]}, "run_times": {"this_property": ["Drawing of randomly displaced supercells: 4 s on 4 vCPUs (AMD EPYC).", "r²SCAN single point, 74 runs: from 7 s (114 atoms, 2 k-points) to 25 s (152 atoms, 4 k-points) on 16 vCPUs (AMD EPYC), summing to 17 min.", "r²SCAN DFPT permittivity and Born charges with their ground state (38 atoms, 24 k-points, further k-points of its own for the field's response): 29 s on 16 vCPUs (AMD EPYC).", "phono3py and FourPhonon, phonon Boltzmann transport with three-phonon scattering and randomly sampled four-phonon processes, after a fit of force constants to given forces (38 atoms, 147 three-phonon q-points): 20 min on 16 vCPUs (AMD EPYC).", "Together these used 10 vCPU-hours."]}}